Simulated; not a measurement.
{"formula": "LaCuSnS3", "space_group": "Pnma", "property": "orbital make-up of the electronic states", "method": {"name": "r²SCAN, with Löwdin's projections of the states", "program": "our DFT code", "known_error": "In our tests on 61 crystals, our DFT code and VASP agreed within 0.05 eV on a centre and 1 point on a share nine times in ten, but another choice of orbitals often changes a share by 10 to 60% of itself, and typically moves a centre by 0.1 eV, or by 0.3 for an early metal's d and 0.7 for a metal's p."}, "notes": ["Our DFT code projects the states on free atoms' orbitals, made orthogonal by Löwdin's method, and our own script averages over energy, so counts and shares are approximate.", "A shell's centre is the mean energy of the middle 80% of its filled states, over all its element's atoms, and its marks are the means around their 10% and 90% points. Its count includes its share of the bonds, so a formally empty shell has one too.", "Energies are from the valence-band top, and states are counted down to −12 eV, or −17 for La 5d, Sn 5s, Sn 5p and S 3p. A shell may have gaps between its marks, so its centre is a mean and needn't be a level. Weight in a distant band can pull a mark far out, and the centre too.", "The shares of the highest filled and the lowest empty state are means over any states that are degenerate with them. Those within 0.3 eV can differ, since a flatter band nearby can outweigh that state.", "The rest of the states lies in shells that aren't named, such as most elements' outer s, or in no orbital, as between the atoms. Most metals' empty p shells aren't projected on, so their neighbours' counts and shares take in part of that weight.", "The d shell of La is wide enough to take in part of the neighbours' states, so its weight in the filled states can be too high.", "The f shell of La is empty in the free atom, so its count is mixed in from other states, and its weight in the filled states depends much on the projection.", "r²SCAN puts the empty f levels of La too low, so their share of the lowest empty states can be too high.", "These states are calculated without spin–orbit coupling, which would split Sn 5p.", "The remaining notes are on the crystal's structure and ground state.", "r²SCAN puts Cu's and Ag's filled d levels too high, so such a compound's gap is typically 0.6 to 1.1 eV too narrow, and can close."], "structure": {"cell": {"a": 11.196, "b": 4.152, "c": 11.456}, "sites": [["La", "4c", 0.0132, 0.25, 0.177], ["Cu", "4c", 0.25, 0.25, 0.7947], ["Sn", "4c", 0.1625, 0.25, 0.5262], ["S", "4c", 0.1101, 0.25, 0.9392], ["S", "4c", 0.2785, 0.25, 0.1958], ["S", "4c", 0.447, 0.25, 0.8655]], "relaxed_in": "r²SCAN", "starting_structure": "a calculated one from the Open Quantum Materials Database"}, "values": {"filled_shells": {"La 5d": {"electrons_per_atom": 1.8, "centre_eV": null, "lower_mark_eV": null, "upper_mark_eV": -1.4}, "La 4f": {"electrons_per_atom": 0.2, "centre_eV": -1.92, "lower_mark_eV": -4.0, "upper_mark_eV": -0.7}, "Cu 3d": {"electrons_per_atom": 9.7, "centre_eV": -2.11, "lower_mark_eV": -3.8, "upper_mark_eV": -0.9}, "Sn 5s": {"electrons_per_atom": 1.9, "centre_eV": -5.81, "lower_mark_eV": -8.6, "upper_mark_eV": -1.4}, "Sn 5p": {"electrons_per_atom": 1.5, "centre_eV": null, "lower_mark_eV": null, "upper_mark_eV": -1.2}, "S 3p": {"electrons_per_atom": 4.8, "centre_eV": -3.18, "lower_mark_eV": -5.5, "upper_mark_eV": -1.0}}, "shares_within_0.3_eV_of_the_valence_band_top_percent": {"S 3p": 49, "Cu 3d": 35, "Sn 5s": 5, "Sn 5p": 3, "La 5d": 2, "La 4f": 2, "the rest": 4}, "shares_within_0.3_eV_of_the_conduction_band_bottom_percent": {"Sn 5p": 43, "La 5d": 11, "S 3p": 9, "La 4f": 7, "Cu 3d": 2, "the rest": 27}, "shares_of_the_highest_filled_state_percent": {"S 3p": 50, "Cu 3d": 35, "Sn 5s": 6, "La 5d": 3, "Sn 5p": 2, "La 4f": 1, "the rest": 4}, "shares_of_the_lowest_empty_state_percent": {"Sn 5p": 46, "La 5d": 9, "La 4f": 6, "S 3p": 6, "Cu 3d": 2, "the rest": 30}}, "ground_state": {"method": "r²SCAN", "program": "our DFT code", "energy_above_hull_meV_per_atom": 59, "magnetic_order": "none"}, "notes_on_the_results": {"notes": ["Part of La 5d lies far down, among the s bands, which pull its lower mark down to −12.6 eV, and can pull its centre too, which comes out at −4.24 eV, so neither is given as a value.", "Part of Sn 5p lies far down, among the s bands, which pull its lower mark down to −12.6 eV, and can pull its centre too, which comes out at −4.72 eV, so neither is given as a value."]}, "run_times": {"this_property": ["Our DFT code, r²SCAN single point with density of states (24 atoms, 54 k-points, 350-point k-mesh for the density of states): 50 s on 16 vCPUs (AMD EPYC)."]}}